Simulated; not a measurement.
{"formula": "GeS", "space_group": "Pmma", "property": "surface energy and work function", "of": {"face": "(1 0 3)", "termination": "S, with Ge at 1.24 Å beneath it as cut"}, "method": {"name": "r²SCAN+rVV10 on a slab", "program": "dft", "known_error": "In our r²SCAN tests, work functions were 0.2 eV too low on average and up to 0.7 (37 faces of 16 crystals), and five elements' mean surface energies within 21% of measurement; compounds' are untested."}, "notes": ["The surface stress is rough: in our test on one face of a metal, it went from 0.8 to 1.9 N/m with the mesh and the thickness.", "Layers, chains or molecules can stay where the learned potential left them, with forces under the limit, so the outer atoms' moves are unsure.", "The cut isn't flat, but goes round some atoms.", "The cut breaks 2.0 Ge–Ge (2.47 Å) bonds per nm², for the two new faces together.", "The slab is bare and stoichiometric. A learned potential (PET-OMat) chose its cut and starting positions, from which r²SCAN+rVV10 relaxed it. A reconstruction may have been missed, and no other thickness was tried."], "caution": "The crystal's structure or ground state is in some doubt; see the notes after the results.", "structure": {"cell": {"a": 4.137, "b": 3.41, "c": 7.447}, "sites": [["Ge", "2e", 0.25, 0, 0.0912], ["S", "2f", 0.25, 0.5, 0.2855]], "relaxed_in": "r²SCAN+rVV10", "starting_structure": "a calculated one from the Alexandria database", "slab": {"atoms": 28, "thickness_A": 14.9, "surface_cell": {"a": 3.41, "b": 14.47, "gamma": 90.0}}}, "values": {"surface_energy_J_per_m2": 0.29, "work_function_eV": 5.21, "tensile_surface_stress_averaged_over_directions_N_per_m": 0.0, "outer_atoms_move_out_from_slab_middle_A": {"S": -0.05}}, "measured": ["Measured on GeS (Pnma): work function 5.32 eV (photoemission)."], "ground_state": {"method": "r²SCAN+rVV10", "program": "dft", "energy_above_hull_meV_per_atom": 50, "magnetic_order": "none"}, "notes_on_the_results": {"notes": ["Another cut of this face gives 0.31 J/m².", "The remaining notes are on the crystal's structure and ground state.", "Another structure of this formula, a measured one (COD 2107064) in space group Pnma, lies 30 meV per atom below the crystal.", "The ground state's bands, in r²SCAN+rVV10, touch or overlap only slightly, and that functional can close a real gap."]}, "run_times": {"this_property": ["The learned potential PET-OMat, first guess at the structure, which DFT may not use (4 atoms): 11 s on 4 vCPUs (AMD EPYC).", "The learned potential PET-OMat, screening and relaxations of candidate slabs, 2 runs (at most 128 atoms): 73 s (1 face) and 84 s (12 faces) on 16 vCPUs (Intel Xeon).", "r²SCAN+rVV10 relaxation in a fixed cell, 3 runs (cell with vacuum): from 9 s (8 atoms, 99 k-points, 4 steps) to 69 s (28 atoms, 33 k-points, 7 steps) on 16 vCPUs (Intel Xeon), summing to 2.2 min.", "r²SCAN+rVV10 single point (8 atoms, 224 k-points, cell with vacuum): 34 s on 4 vCPUs (Intel Xeon).", "r²SCAN+rVV10 single point, 4 runs: from 7 s (4 atoms, 1,984 k-points) to 68 s (28 atoms, 64 k-points, cell with vacuum) on 16 vCPUs, summing to 2.6 min.", "r²SCAN+rVV10 single point with band energies (8 atoms, 224 k-points, bands at 44 k-points, cell with vacuum): 11 s on 16 vCPUs (Intel Xeon).", "Together these used 2.1 vCPU-hours.", "These runs were for 3 cuts of its faces together."]}}